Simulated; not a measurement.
{"formula": "AgBiMnCl6", "space_group": "P-31c", "property": "altermagnetism and spin splitting", "method": {"name": "r²SCAN+U+rVV10 (U = 1.7 eV on Mn)", "program": "dft", "known_error": "Its classing of a given order agreed with a second analysis for all 137 antiferromagnets in our tests, so it is as sure as the calculated order and structure."}, "notes": ["The values leave out spin–orbit coupling.", "The remaining notes are on the crystal's structure and ground state.", "In our tests on five chlorides and bromides, the gap in r²SCAN with a U was up to 1.5 eV too narrow.", "With spin–orbit coupling a gap in r²SCAN+U+rVV10 is usually too narrow, so it needn't be nearer the real one than the gap without.", "r²SCAN+U+rVV10 can choose the wrong magnetic order, or give one to a crystal that really has none."], "values": {"is_altermagnet": false, "largest_spin_moment_within_a_sphere_μB": 4.49}, "structure": {"cell": {"a": 6.663, "c": 11.822}, "sites": [["Ag", "2b", 0, 0, 0], ["Bi", "2c", "1/3", "2/3", 0.25], ["Mn", "2d", "2/3", "1/3", 0.25], ["Cl", "12i", 0.0208, 0.3558, 0.6259]], "relaxed_in": "r²SCAN+U+rVV10 (U = 1.7 eV on Mn)", "starting_structure": "a calculated one from the Alexandria database"}, "ground_state": {"method": "r²SCAN+U+rVV10", "program": "dft", "energy_above_hull_meV_per_atom": 11, "magnetic_order": "antiferromagnetic"}, "notes_on_the_results": {"notes": ["In the calculated order, spins are parallel out to 6.66 Å, and opposed in all of the Mn–Mn pairs at 7.05 Å and in all at 9.70 Å. The real crystal's pattern can be another.", "It isn't an altermagnet, since an inversion takes one spin's atoms to the other's, which makes the two spins' bands the same at every k-point. None of the orders that were searched is one."]}}